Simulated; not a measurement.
{"formula": "Rb8Fe2O7", "space_group": "P2_1/c", "property": "surface energy and band edges", "of": {"face": "(1 0 0)", "termination": "O, with Rb at 0.35 Å beneath it as cut"}, "method": {"name": "r²SCAN+U (U = 2.5 eV on Fe) on a slab, with HSE06 for the band edges that are marked so", "program": "dft", "known_error": "Magnets with a gap are untested, and on ten faces of other crystals ionisation energies were on average 0.8 eV too low in r²SCAN and 0.4 eV off in HSE06, and up to 1.7 and 1.1 too low. No slab in those tests had a U."}, "notes": ["The slab was started in the crystal's magnetic order, and no other was tried at the face.", "The band edges are the crystal's own, and leave out the face's states in the gap.", "The moments are sizes, for each element's outermost atoms, however deep those lie. Each is within a sphere whose radius is about 0.4 of its atom's shortest bond, so a change in that bond at the face changes the value by that alone.", "The cut breaks 13.3 Rb–O (2.82 to 2.92 Å) bonds per nm², for the two new faces together.", "With a U, the d or f electrons at a face may have several states, and no other was sought.", "The slab is bare and stoichiometric. A learned potential (PET-OMat) chose its cut and starting positions, from which r²SCAN+U relaxed it, with its middle held. A reconstruction may have been missed.", "The remaining notes are on the crystal's structure and ground state.", "In our tests on oxides, the gap in r²SCAN with a U missed measured ones by 0.5 eV on average, and was about as often too wide as too narrow.", "r²SCAN+U can choose the wrong magnetic order, or give one to a crystal that really has none."], "values": {"surface_energy_J_per_m2": 0.42, "ionisation_energy_eV": 2.52, "electron_affinity_eV": 0.46, "ionisation_energy_hse06_eV": 3.13, "electron_affinity_hse06_eV": 0.22, "gap_at_face_eV": 0.59, "filled_surface_states_above_valence_top_eV": 0.35, "empty_surface_states_below_conduction_bottom_eV": 1.12, "tensile_surface_stress_averaged_over_directions_N_per_m": 0.0, "outer_atoms_move_out_from_slab_middle_A": {"O": -0.21}, "moment_within_spheres_of_topmost_atoms_μB": {"Fe": 3.62}, "their_moment_within_spheres_in_the_crystal_μB": {"Fe": 3.7}}, "structure": {"cell": {"a": 6.975, "b": 17.394, "c": 6.916, "beta": 118.98}, "sites": [["Rb", "4e", 0.2188, 0.1904, 0.4533], ["Rb", "4e", 0.2293, 0.5046, 0.9601], ["Rb", "4e", 0.235, 0.7109, 0.9507], ["Rb", "4e", 0.3623, 0.0806, 0.0051], ["Fe", "4e", 0.142, 0.5965, 0.5012], ["O", "2a", 0, 0, 0], ["O", "4e", 0.0425, 0.1763, 0.9956], ["O", "4e", 0.1651, 0.6042, 0.2398], ["O", "4e", 0.4197, 0.5997, 0.7586]], "relaxed_in": "r²SCAN+U (U = 2.5 eV on Fe)", "starting_structure": "a calculated one from the Materials Project", "slab": {"atoms": 204, "thickness_A": 18.3, "surface_cell": {"a": 13.83, "b": 17.39, "gamma": 90.0}}}, "ground_state": {"method": "r²SCAN+U", "program": "dft", "energy_above_hull_meV_per_atom": 0, "magnetic_order": "antiferromagnetic"}, "run_times": {"this_property": ["The learned potential PET-OMat, first guess at the structure, which DFT may not use (68 atoms): 13 s on 4 vCPUs (Intel Xeon).", "The learned potential PET-OMat, screening and relaxations of candidate slabs, 6 runs: from 14 s (at most 96 atoms) to 11 min (at most 200 atoms, 6 faces) on 16 vCPUs, summing to 28 min.", "r²SCAN+U relaxation in a fixed cell, 6 runs (spin-polarised, cell with vacuum): from 4.2 min (68 atoms, 6 k-points, 6 steps) to 19 min (136 atoms, 2 k-points, 11 steps) on 16 vCPUs (Intel Xeon), summing to 68 min.", "r²SCAN+U relaxation in a fixed cell, 5 runs (spin-polarised, cell with vacuum): from 11 min (204 atoms, 4 k-points, 7 steps) to 47 min (204 atoms, 4 k-points, 14 steps) on 32 vCPUs, summing to 2.3 h.", "r²SCAN+U single point, 18 runs (spin-polarised): from 35 s (68 atoms, 6 k-points, cell with vacuum) to 26 min (204 atoms, 4 k-points, cell with vacuum) on 16 vCPUs, summing to 3.0 h.", "r²SCAN+U single point, 7 runs (spin-polarised, cell with vacuum): from 12 min (204 atoms, 6 k-points) to 90 min (204 atoms, 12 k-points) on 32 vCPUs (Intel Xeon), summing to 5.0 h.", "r²SCAN+U single point with band energies, 2 runs (6 k-points, spin-polarised): 61 s (68 atoms, bands at 1 k-point) and 15 min (136 atoms, bands at 17 k-points, cell with vacuum) on 16 vCPUs (Intel Xeon).", "r²SCAN+U single point with band energies, 3 runs (204 atoms, 6 k-points, spin-polarised, cell with vacuum): from 23 min to 43 min (both of those: bands at 10 k-points) on 32 vCPUs (Intel Xeon), summing to 94 min.", "HSE06 single point with band energies (68 atoms, 4 k-points, bands at 1 k-point, spin-polarised): 4.2 min on 32 vCPUs (AMD EPYC).", "HSE06 single point, 3 runs (2 k-points, spin-polarised, cell with vacuum): from 2.9 min (68 atoms) to 24 min (136 atoms) on 16 vCPUs, summing to 37 min.", "HSE06 single point, out of memory, 2 runs (136 atoms, spin-polarised, cell with vacuum): 19 s (4 k-points) and 25 s (2 k-points) on 16 vCPUs.", "Together these used 374 vCPU-hours.", "These runs were for 5 cuts of its faces together."]}}